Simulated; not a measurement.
{"formula": "RbZnAuS2", "space_group": "Cmme", "property": "refractive index and optical absorption", "method": {"name": "r²SCAN+rVV10 by independent particles, moved to HSE06's gap, without excitons, local fields, phonons or spin–orbit coupling", "program": "dft", "known_error": "In our tests on 54 crystals with direct gaps over 1.2 eV, it missed the refractive index measured below the gap by 3% on average, while Abbe numbers were about a quarter too high, and absorption near the edge was often only half the measured."}, "notes": ["If p, d or f levels of Au form a band edge, spin–orbit coupling mixes them, which can brighten a weak or forbidden transition, though not one that parity forbids, and can shrink the spread between polarisations.", "The onsets share the error of HSE06's gap. In our tests on 150 semiconductors to which it gave 1 to 4 eV, HSE06 missed the measured gap by 0.3 eV on average, and was up to about 1 eV too narrow in ionic ones.", "Coordinates of k are in the reciprocal axes of the conventional cell.", "The remaining notes are on the crystal's structure and ground state.", "The gap in r²SCAN+rVV10 is typically 20 to 30% too narrow, by our tests.", "With spin–orbit coupling a gap in r²SCAN+rVV10 is usually too narrow, so it needn't be nearer the real one than the gap without."], "caution": "Some of these results are doubtful; see the notes after them.", "structure": {"cell": {"a": 6.005, "b": 12.956, "c": 6.262}, "sites": [["Rb", "4g", 0, 0.25, 0.2606], ["Zn", "4a", 0.25, 0, 0], ["Au", "4d", 0, 0, 0.5], ["S", "8m", 0, 0.1044, 0.8023]], "relaxed_in": "r²SCAN+rVV10", "starting_structure": "a calculated one, made by putting other elements into a structure from the Materials Project or the Crystallography Open Database and relaxing it with the learned potential PET-OMat"}, "values": {"refractive_index_at_long_wavelengths": 2.3, "electronic_permittivity": 5.3, "refractive_index_at_589_nm": 2.45, "refractive_index_at_589_nm_by_polarisation": {"along a": 2.61, "along b": 2.25, "along c": 2.47}, "birefringence_at_long_wavelengths": 0.225, "birefringence_at_589_nm": 0.355, "abbe_number": null, "onset_of_direct_absorption_at_1_per_μm_eV": 2.84, "onset_above_band_gap_eV": 0.26, "onset_of_direct_absorption_at_10_per_μm_eV": 3.08, "direct_absorption_at_589_nm_per_μm": 0, "efficiency_of_an_ideal_solar_cell_0.5_μm_thick_by_direct_absorption_percent": 6.9}, "ground_state": {"method": "r²SCAN+rVV10", "program": "dft", "energy_above_hull_meV_per_atom": 9, "magnetic_order": "none"}, "notes_on_the_results": {"notes": ["Every transition is moved up by 0.54 eV, which makes the least direct gap 2.65 eV, as in HSE06. The band gap in HSE06 is 2.58 eV, and without phonons nothing is absorbed between the two.", "The transition across r²SCAN+rVV10's least direct gap, at the zone-boundary point k = (0, 1, 0), is weak: its Kane energy 2|p|²/m is 0.59 eV, as a mean over polarisations (0.00 along a, 0.00 along b and 1.8 along c). The first transition at that point whose mean Kane energy is 1 eV or more lies 0.23 eV higher.", "Some polarisation reaches 1 per μm at 2.73 eV, and at 3.11 eV all of them do, a spread of 0.38 eV. By axis, it is first reached at 2.84 eV along a, 3.11 eV along b and 2.73 eV along c.", "Up to 10 eV, the mean ε₂, smoothed by 0.1 eV, has a peak of 8.9 at 6.4 eV.", "The mean index rises by 0.1507 from 656 to 486 nm, for an Abbe number of 9.6, which doesn't count, since the crystal absorbs at or near those wavelengths.", "Sunlight (AM1.5G) offers 5.3 mA/cm² above the band gap of 2.58 eV, of which a film 500 nm thick on a mirror, with no reflection at its front, absorbs 3.3 by direct transitions. With only the radiative loss of a perfect absorber with that gap, a film's efficiency would be 6.9%.", "Spin–orbit coupling, which is left out, narrows the least direct gap by 0.19 eV, and may move the onsets by as much."]}, "run_times": {"this_property": ["HSE06 single point with band energies (10 atoms, 36 k-points, bands at 3 k-points): 22 s on 16 vCPUs (Intel Xeon).", "r²SCAN+rVV10 single point with independent-particle optics (10 atoms, 96 k-points, 48-point k-mesh for the optics, 98 bands, k·p interpolation between the k-points): 26 s on 4 vCPUs (AMD EPYC).", "r²SCAN+rVV10 single point with independent-particle optics (10 atoms, 96 k-points, 1 k-point for the optics, 18 empty bands): 15 s on 4 vCPUs (AMD EPYC).", "Together these used 8.6 vCPU-minutes."]}}